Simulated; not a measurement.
{"fragment": "Si2Cl6", "formula": "Si2Cl6", "face": "CoSi₂(110)", "about": "Part of a network of reactions for the thermal atomic layer deposition of CoSi2 on itself. The slab was cut from the crystal at rev-vdW-DF2's lattice (a = 5.349 Å), and is 7.6 Å thick, with its lowest 60% of atoms held and Co and Si outermost. In rev-vdW-DF2 its surface energy is 16% above that of the lowest face that was tried, (111), at chemical potentials midway between those of the film's equilibria with its two neighbouring solids. In rev-vdW-DF2's tests of this slab with Cl, CO and an adatom, a finer k-mesh than the energies' moved an energy of adsorption by up to 0.03 eV (1.8%), a wider cell (where the site was the same) by 0.02 eV (1.3%), and more held layers by 0.03 eV (1.8%), where the percentages are of those energies' mean size.", "method": "Plane-wave PAW DFT. rev-vdW-DF2 made the structures and vibrations, from starts that learned potentials proposed, and r²SCAN+rVV10, optB88-vdW and RPBE are single points on those structures. optB88-vdW is close kin to rev-vdW-DF2, so their agreement shows little, and RPBE has no dispersion, so it binds large fragments too weakly. A star marks what is adsorbed. Each fragment is alone in its cell on a clean face, where a film that grows is crowded and rough. Energies are electronic, with no zero-point energy unless they say so. The slab is Co30Si60, with its lowest 54 atoms held, in a cell of 1.21 nm² by 27.5 Å, with a dipole correction. Its k-mesh is 2×2 shifted for structures and 3×3 shifted for energies, which are extrapolated from a Gaussian smearing of 0.2 eV. Each energy had a search for lower electronic states. rev-vdW-DF2's also tested for a magnet, and the other methods have spin only where it found one. Free molecules and solids were relaxed in rev-vdW-DF2 too, in cells and meshes of their own, and each method has one cutoff for them and the slab. Atoms count as bonded within 1.22 times the sum of their covalent radii plus 0.1 Å, and hollows of different stacking aren't told apart. Wavenumbers are with the slab held still, so by the reduced mass the stretch of a bond to one of its atoms is too low, by up to about half where that atom is much the lighter.", "search": "The learned potential PET-MAD relaxed 112 starts, which were made by bringing the free molecule down onto the face, so a form that lies behind a barrier isn't among them. It then tried 96 changes to the lowest. Another learned potential relaxed 144 more starts. DFT relaxed 5 of the proposed structures.", "known_errors": ["Against 9 binding energies of H, O and small molecules on Ru, Rh and Ir, derived from measurements, the mean absolute error was 0.33 eV (29% of the mean size) in rev-vdW-DF2, 0.49 (43%) in r²SCAN+rVV10, 0.33 (29%) in optB88-vdW and 0.29 (25%) in RPBE. In rev-vdW-DF2, all of them were too strong. RPBE's error is mostly that of NH₃ and two alkanes, which it binds too weakly or not at all. In rev-vdW-DF2, 7 differences between them of over 0.2 eV (0.61 on average) were 25% off, and 100% had the right sign. So rev-vdW-DF2 missed our pass mark (0.2 eV and 25%, with differences under 50% off and 85% right in sign). Trends between faces are barely tested. No measured case had a halogen, a precursor or a large ligand, or was on Mo or a compound.", "A random 75 early fragments were searched again, about three times as hard and from another seed. In rev-vdW-DF2 that found a state over 0.1 eV lower (3% of a mean formation energy) in 6 of them, by at most 0.8 eV. The larger ones among them had had about 50 to 65 starts on PET-MAD, where later ones have 112."], "adsorption_energy_eV": {"reaction": "Si2Cl6(g) → Si2Cl6*", "rev-vdW-DF2": -0.58, "r²SCAN+rVV10": -0.68, "optB88-vdW": -0.75, "RPBE": 0.61, "range": "1.36 eV, 208% of their mean size (0.17 eV without RPBE)", "signs": "differ, but only by RPBE's"}, "formation_energy_eV": {"reaction": "6 HCl(g) + 2 SiH4(g) → Si2Cl6* + 7 H2(g)", "rev-vdW-DF2": -5.33, "r²SCAN+rVV10": -5.6, "optB88-vdW": -5.66, "RPBE": -3.41, "range": "2.25 eV, 45% of their mean size (0.33 eV without RPBE)", "signs": "agree"}, "desorption": {"about": "Whole, by detailed balance with an ideal gas, assuming that every collision sticks with no barrier, on 15 sites a nm². It may react sooner. The adsorbate's atoms vibrate harmonically on a rigid slab, with imaginary modes and those under 50 cm⁻¹ raised to that, which understates the entropy of what is loosely bound.", "°C": [200, 300, 400], "rev-vdW-DF2_zero_point_change_on_adsorbing_eV": 0.01, "free_energy_of_adsorption_at_10_Pa_eV": {"rev-vdW-DF2": [0.73, 0.99, 1.25], "r²SCAN+rVV10": [0.64, 0.9, 1.15], "optB88-vdW": [0.57, 0.83, 1.08]}, "log10_rate_constant_per_s": {"rev-vdW-DF2": [11.5, 12.4, 12.9], "r²SCAN+rVV10": [10.5, 11.5, 12.2], "optB88-vdW": [9.7, 10.9, 11.7], "range": [1.8, 1.5, 1.2]}, "unbound_at_this_structure_or_too_weakly_bound_for_a_rate_in": ["RPBE"]}, "in_rev-vdW-DF2": {"bonded": "no bond to the slab", "bonds_to_the_slab_Å": "none, and the nearest contact is 2.73 Å", "own_bonds_Å": {"Cl1–Si2": 2.05, "Si2–Cl3": 2.04, "Si2–Cl4": 2.07, "Si2–Si5": 2.37, "Si5–Cl6": 2.05, "Si5–Cl7": 2.04, "Si5–Cl8": 2.08}, "bader_charge_e": -0.07, "bader_charges_e": {"Cl1": -0.71, "Si2": 2.13, "Cl3": -0.73, "Cl4": -0.72, "Si5": 2.13, "Cl6": -0.71, "Cl7": -0.73, "Cl8": -0.72}, "work_function_eV": {"clean": 5.09, "with_it": 4.64}, "largest_move_of_a_slab_atom_Å": 0.11, "wavenumbers_cm-1": "19 23 27 34 41 45 47 77 85 114 122 129 163 169 195 196 220 317 419 532 537 568 577 583", "poses_and_their_eV_above_it_on_the_structures_mesh": [["no bond to the slab", 0.0], ["no bond to the slab", 0.05]], "structure_Å": "Cl1 0.00 0.00 5.88; Si2 0.07 0.72 3.97; Cl3 1.98 0.60 3.27; Cl4 -1.16 -0.49 2.82; Si5 -0.72 2.96 3.96; Cl6 -1.24 3.48 5.87; Cl7 0.71 4.24 3.27; Cl8 -2.43 3.12 2.80"}, "run_times": ["a search for a fragment's poses with the learned potential PET-MAD (98 atoms): 923 s on 16 vCPUs (AMD EPYC).", "relaxations with a learned potential, and not DFT (98 atoms): 14 s on one shared H100.", "rev-vdW-DF2 relaxation of a slab, 6 runs (90 to 98 atoms): 25 to 378 s each on 16 vCPUs (AMD EPYC, Intel Xeon).", "rev-vdW-DF2 single point on a slab, with a search for lower electronic states, 3 runs (90 to 98 atoms): 54 to 509 s each on 16 vCPUs (AMD EPYC, Intel Xeon).", "r²SCAN+rVV10 single point on a slab, with a search for lower electronic states, 2 runs (90 to 98 atoms): 217 to 262 s each on 16 vCPUs (AMD EPYC, Intel Xeon).", "optB88-vdW single point on a slab, with a search for lower electronic states, 2 runs (90 to 98 atoms): 68 to 86 s each on 16 vCPUs (AMD EPYC).", "RPBE single point on a slab, with a search for lower electronic states, 2 runs (90 to 98 atoms): 54 to 65 s each on 16 vCPUs (AMD EPYC, Intel Xeon).", "rev-vdW-DF2 force constants of an adsorbate by finite differences in the DFT code, 2 runs (98 atoms): 480 to 596 s each on 16 vCPUs (AMD EPYC, Intel Xeon)."]}